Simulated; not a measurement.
{"series": "The resistivity of foreign atoms on the Si site 4a of Mo5Si3", "what_changes": "the foreign element", "about": "These values are gathered from the members' own records, and the series may have further members that aren't given here. A pair of members is compared in the methods that have both. The methods disagree on it if two put it in opposite orders, each by more than any stated margin, and it's otherwise too close to tell if one is within that margin. Signs are counted likewise. A percentage is null where the mean size is within the margin. Agreement between methods doesn't show that they're right.", "quantities": [{"quantity": "the added resistivity in the dilute limit, in µΩ·cm per at.%, as a mean over directions", "methods_and_checks": ["The cold residual resistivity of a lone relaxed defect, by plane-wave PAW DFT, with no spin–orbit coupling. This method passed its lab check on elemental metals. The main method differed from the measured residual resistivities of 67 solutes and vacancies, in 12 elemental metals, by 30% on average, where our limit for passing is 35%. The 6 vacancies were off by a factor of 1.6 on average (5 too high), and the 12 solutes in cobalt by a factor of 1.6 on average (11 too low). The worst was a magnetic solute, too low by a factor of 4.9 in r²SCAN, but within a quarter in three other functionals. The main method differed from 6 less certain values, among them Ru's only two, by a factor of 2.3 on average. We found no measurement for Rh, Ir or a compound."], "members": [{"member": "C", "r²SCAN": 12.8, "PBEsol": 12.6, "RPBE": 12.6, "LAK": 12.3}, {"member": "N bound to a vacancy on the Si site 4a", "note": "Another form lies within 0.04 eV, and may be the real one.", "r²SCAN": 38.5, "PBEsol": 38.7, "RPBE": 39.6, "LAK": 37.9}, {"member": "Cl", "note": "The small cell's value is 63% higher, so the large one's may not have converged. Another form lies within 0.04 eV, and may be the real one.", "r²SCAN": 14.2, "PBEsol": 14.5, "RPBE": 15.3, "LAK": 15.7}], "agreement": {"margin": 0.1, "all methods": {"on_each_member's_sign": {"agree": 3, "disagree": 0}, "on_each_pair's_order": {"agree": 3, "disagree": 0}}, "PBEsol against r²SCAN": {"on_each_member's_sign": {"agree": 3, "disagree": 0}, "on_each_pair's_order": {"agree": 3, "disagree": 0}, "mean_difference": 0.1, "mean_absolute_difference_as_percent_of_the_mean_size": 1.1, "mean_absolute_difference_in_changes_between_members_as_percent_of_their_mean_size": 1.9}, "RPBE against r²SCAN": {"on_each_member's_sign": {"agree": 3, "disagree": 0}, "on_each_pair's_order": {"agree": 3, "disagree": 0}, "mean_difference": 0.667, "mean_absolute_difference_as_percent_of_the_mean_size": 3.7, "mean_absolute_difference_in_changes_between_members_as_percent_of_their_mean_size": 5.1}, "LAK against r²SCAN": {"on_each_member's_sign": {"agree": 3, "disagree": 0}, "on_each_pair's_order": {"agree": 3, "disagree": 0}, "mean_difference": 0.133, "mean_absolute_difference_as_percent_of_the_mean_size": 4.0, "mean_absolute_difference_in_changes_between_members_as_percent_of_their_mean_size": 8.2}}}]}